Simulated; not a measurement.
{"formula": "YVO4", "space_group": "Cmcm", "property": "point defect", "of": {"defect": "Si on V's site"}, "method": {"name": "r²SCAN supercell at one k-point, searched from several starting structures in PBEsol, relaxed in VASP, given its energies by single points in our DFT code, corrected for its size, and set against HSE06's band edges", "program": "VASP 6.6.1 for the supercells' structures, with our DFT code for their energies, our DFT code for the band edges and the permittivity, and pydefect 0.10.1 for the correction", "known_error": "Twenty-four acceptors' levels were 0.26 eV from measured ones on average, and mostly too deep; formation energies were 0.5 eV off for Schottky and Frenkel pairs, nearly all in halides, and a like calculation of neutral oxygen vacancies was 0.8 eV off. All those tests but the oxygen vacancies' had VASP's energies for the supercells, and not our DFT code's. The cells weren't relaxed again in our DFT code, which would usually change the energies only slightly. A capture's relaxation and emission peak are more sensitive to that."}, "notes": ["Charges from +1 to −1 were calculated, in a supercell of 72 atoms whose images lie 9.7 Å apart. There, at one mean-value k-point, away from Γ, VASP relaxed ten defect structures with PBEsol, and then, with r²SCAN, the best at each charge that the defect held. A relaxation stops, often at its first step in the second functional, once it is predicted to gain under 4 meV more in the first or 8 meV in the second, and that gain is counted. One that runs out of steps may have up to 50 meV left. The size correction (after Kumagai and Oba) uses a static permittivity of 9.8 to 16.8 by axis.", "Each charge's spin was chosen at a k-point that splits degenerate levels, and in PBEsol unless another came close there, so a higher one may be the true one. Only the nearest neighbours are listed, so longer bonds may be left out. In such a compound of V, HSE06's gap may be too wide as well as too narrow, and the levels' depths err with it. The edges' error also passes into the formation energies of charged states, and of those with a shallow or localised carrier.", "The remaining notes are on the crystal's structure and ground state.", "In our tests on thirteen oxides of pentavalent V, the gap in r²SCAN was from 13% narrower than the measured one to 30% wider, and more often wider."], "caution": "Some of these results are doubtful; see the notes after them.", "structure": {"cell": {"a": 5.781, "b": 8.639, "c": 7.165}, "sites": [["Y", "4a", 0, 0, 0], ["V", "4c", 0, 0.3648, 0.25], ["O", "8f", 0, 0.2555, 0.0582], ["O", "8g", 0.2452, 0.9757, 0.25]], "relaxed_in": "r²SCAN", "starting_structure": "a calculated one from the Open Quantum Materials Database"}, "values": {"host_band_gap_eV": 4.88, "stable_charges": [0, -1], "further_charges_may_be_stable": true, "transition_levels": [{"charges": "0/-1", "above_valence_band_eV": 1.21, "below_conduction_band_eV": 3.67}], "formation_energy_with_fermi_level_at_valence_band_top_eV": {"0": 2.44, "-1": 3.65}, "formation_energy_with_fermi_level_in_mid_gap_eV": 1.21, "growth_for_these_energies": {"favours_the_defect": "most", "chemical_potentials_from_elements_at_0_K_eV": {"Si": -6.86, "V": -6.22}, "in_equilibrium_with": ["O₂ gas at 1000 K and 1 bar", "solid Y₂Si₂O₇ from the Materials Project"]}, "unpaired_electrons": {"0": 1, "-1": 0}, "capture_of_a_carrier": {"charge_before": 0, "captures": "electron", "zero_phonon_line_eV": 3.67, "relaxation_energy_eV": 0.85, "mean_phonon_energy_meV": 61, "huang_rhys_factor": 14.0, "classical_barrier_to_nonradiative_capture_eV": 2.32, "emission_peak_if_radiative_eV": 2.81, "emission_width_at_300_K_eV": 0.59}}, "ground_state": {"method": "r²SCAN", "program": "our DFT code", "energy_above_hull_meV_per_atom": 97, "magnetic_order": "none"}, "notes_on_the_results": {"notes": ["Aligned by the mean electrostatic potential, HSE06's valence-band top lies 0.68 eV below r²SCAN's, and its conduction-band bottom 0.53 eV above r²SCAN's, whose gap is 3.66 eV with the supercell's settings. Unless it is said below, a deep level stays put while those edges move, so its depth changes by that edge's shift.", "The formation energies and levels are from single points in our DFT code with r²SCAN, at the same k-point, on the structures that VASP relaxed: the perfect cell's and the defect's at charges of +1, 0 and −1. The elements' energies are our DFT code's too, as the chemical potentials are. The structures, the spins, the orbitals that decide which states count and the relaxation that follows a capture are VASP's. So are r²SCAN's own gap and band edges above, and the energy by which the perfect crystal traps a carrier, which therefore compares only roughly with the energies here.", "At a charge of −1, it has 4 O at 1.62 to 1.66 Å, where V had 4 O at 1.67 to 1.76 Å. At a charge of 0, with one unpaired electron and 67% of the atoms' spin on two O, it has 4 O at 1.63 Å, where V had 4 O at 1.67 to 1.76 Å. At a charge of +1, with two unpaired electrons and 64% of the atoms' spin on two O, it has 4 O at 1.60 to 1.66 Å, where V had 4 O at 1.67 to 1.76 Å.", "At a charge of 0 the defect can capture an electron from the conduction-band bottom, which frees 3.67 eV. The atoms then move, by 2.6 amu^½ Å in mass-weighted distance, and give 0.85 eV to phonons, so the emission peaks at 2.81 eV. Of that relaxation, 0.36 eV is the correction for the cell's size, mostly for the ions' polarisation beyond it. The motion and its forces are only those within the cell. By the forces that set off that motion, the phonons' mean energy is 61 meV, and so the Huang–Rhys factor is 14. That makes the band 0.54 eV wide at half its height in the cold, and 0.59 eV at 300 K. The two states' parabolas cross 2.3 eV up, which is the classical barrier to capture without light. Any error in HSE06's gap passes into these energies. Stiff modes rule the phonons' mean energy, so the Huang–Rhys factor is a lower bound. The electron is taken from its band's edge, though by this method it first traps itself in this crystal, by 0.65 eV, which would lower the zero-phonon line by as much. In our tests in GaN, this method's emission peaks were 0.15 to 0.9 eV too low.", "At a charge of +1, but for the move of the valence-band top to HSE06's, holes are bound hardly more deeply than in the perfect crystal, if at all, and may lie on the host. So that charge isn't counted. Whether a charge more positive than 0 is stable isn't known, since that turns on an energy that this method can't give.", "These numbers aren't settled, and are only for information. With the Fermi level at the valence-band top, the formation energy came out at 1.54 eV at a charge of +1. Counted from the valence-band top, the runs put the level (+1/0) at 0.90 eV.", "O₂ is taken as no richer than at 1000 K and 1 bar, and all else is at 0 K. With the Fermi level less than 1.23 eV below the conduction-band bottom its energy is below zero, so it would form until it had pushed the Fermi level back.", "The remaining notes are on the crystal's structure and ground state.", "The crystal lies 97 meV per atom above another structure of this formula, a measured one (COD 9009764) in space group I4_1/amd."]}, "run_times": {"this_property": ["Our DFT code, r²SCAN single point (12 atoms, 48 k-points): 8 s on 4 vCPUs (Intel Xeon).", "Our DFT code, HSE06 single point with band energies (12 atoms, 32 k-points, bands at 1 k-point): 20 s on 16 vCPUs (AMD EPYC).", "Our DFT code, r²SCAN single point with band energies (12 atoms, 120 k-points, bands at 4 k-points): 14 s on 4 vCPUs (Intel Xeon).", "Our DFT code, r²SCAN DFPT Γ-point phonons, permittivity and Born charges with their ground state (12 atoms, 48 k-points, further k-points of its own for the field's response): 18 s on 16 vCPUs (AMD EPYC).", "pydefect, finite-size charge corrections, 12 runs: 2 to 4 s each on 4 vCPUs (AMD EPYC), summing to 36 s.", "Our DFT code, r²SCAN single point, 4 runs (72 atoms, 1 k-point): from 51 s (charged cell) to 90 s (spin-polarised) on 4 vCPUs (Intel Xeon), summing to 4.4 min.", "Its runs, timed or not, include those on the perfect crystal, and any on an element, but not those behind its hull of competing phases."]}}